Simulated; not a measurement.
{"formula": "C3H5LiO2", "space_group": "P2_1/c", "property": "Seebeck coefficient against doping and temperature", "of": {"carriers": "holes"}, "method": {"name": "Boltzmann equation at a constant relaxation time, on r²SCAN's bands with spin–orbit coupling and without rVV10", "program": "The DFT code and BoltzTraP2 26.3.1", "known_error": "In our only tests with gaps over 1 eV in r²SCAN, on three oxides and TiCoSb, whose gaps reach 2.2 eV, it fell short of all 14 measured coefficients, typically by a third. Our checks add no k-points between the lines that a note describes, so a value can occasionally be off by several times what they show, above all where many bands cross near an edge, as in a supercell."}, "notes": ["Each mass is that of one parabolic band with as many holes and the same conductivity or Seebeck coefficient.", "The values without an axis are for grains of all orientations side by side. In so low a symmetry the axes are the conductivity's principal ones, which are found anew at each doping and temperature.", "While one sign of carrier conducts, the coefficient depends on how the relaxation time changes with energy, and not on its length. The second set of values has scattering in proportion to the density of states, which in doped crystals missed measurements by more, nearly always falling short, and sometimes had the wrong sign.", "Doping only moves the Fermi level in the static crystal's bands, which is crude at 10²¹ per cm³. Phonon drag and polarons are left out, and whether the crystal can be so doped or so heated isn't calculated.", "The remaining notes are on the crystal's structure and ground state.", "The gap in r²SCAN+rVV10 is typically 20 to 30% too narrow, by our tests."], "caution": "Some of these results are doubtful; see the notes after them.", "values": {"net_doping_per_cm3": [1e+18, 1e+19, 1e+20, 1e+21], "seebeck_coefficient_microvolt_per_K": {"300 K": [813, 614, 416, 223], "600 K": [877, 679, 481, 283], "900 K": [910, 712, 514, 315]}, "seebeck_coefficient_with_scattering_by_density_of_states_microvolt_per_K": {"300 K": [769, 570, 373, 186], "600 K": [894, 696, 498, 306], "900 K": [956, 758, 560, 364]}, "seebeck_coefficient_by_axis_microvolt_per_K": {"best conducting": {"300 K": [829, 631, 433, 239], "600 K": [889, 691, 492, 294], "900 K": [918, 720, 522, 323]}, "second": {"300 K": [798, 600, 402, 207], "600 K": [868, 669, 471, 274], "900 K": [906, 707, 509, 311]}, "third": {"300 K": [786, 587, 389, 191], "600 K": [835, 636, 438, 238], "900 K": [859, 660, 462, 262]}}, "conductivity_over_relaxation_time_1e18_per_ohm_m_s": {"300 K": [0.00087, 0.0087, 0.086, 0.78], "600 K": [0.00056, 0.0056, 0.055, 0.53], "900 K": [0.00047, 0.0047, 0.047, 0.46]}, "conductivity_over_relaxation_time_by_axis_1e18_per_ohm_m_s": {"best conducting": {"300 K": [0.0014, 0.013, 0.13, 1.2], "600 K": [0.00097, 0.0097, 0.096, 0.94], "900 K": [0.00085, 0.0085, 0.085, 0.84]}, "second": {"300 K": [0.001, 0.0099, 0.098, 0.87], "600 K": [0.00057, 0.0057, 0.057, 0.54], "900 K": [0.00046, 0.0046, 0.046, 0.45]}, "third": {"300 K": [0.00027, 0.0027, 0.027, 0.23], "600 K": [0.00013, 0.0013, 0.013, 0.12], "900 K": [8.8e-05, 0.00088, 0.0088, 0.083]}}, "fermi_level_below_the_valence_band_top_eV": {"300 K": [-0.19, -0.14, -0.08, -0.01], "600 K": [-0.44, -0.32, -0.2, -0.08], "900 K": [-0.69, -0.52, -0.34, -0.15]}, "conductivity_mass_in_electron_masses": {"300 K": [32, 32, 33, 36], "600 K": [51, 51, 51, 53], "900 K": [60, 60, 60, 62]}, "seebeck_mass_in_electron_masses": {"300 K": [12, 12, 12, 12], "600 K": [9.8, 9.8, 9.8, 9.6], "900 K": [8.4, 8.4, 8.4, 8.3]}, "highest_power_factor_over_relaxation_time_1e10_W_per_m_K2_s": {"300 K": 3.9, "600 K": 4.3, "900 K": 4.6}, "doping_at_that_power_factor_per_cm3": {"300 K": 1e+21, "600 K": 1e+21, "900 K": 1e+21}, "seebeck_coefficient_at_that_power_factor_microvolt_per_K": {"300 K": 223, "600 K": 283, "900 K": 315}, "gap_of_these_bands_eV": 5.7}, "structure": {"cell": {"a": 9.455, "b": 4.931, "c": 8.365, "beta": 93.25}, "sites": [["Li", "4e", 0.0061, 0.1001, 0.3553], ["H", "4e", 0.2147, 0.1639, 0.133], ["H", "4e", 0.3188, 0.7027, 0.2007], ["H", "4e", 0.3194, 0.1903, 0.9696], ["H", "4e", 0.4268, 0.7276, 0.0368], ["H", "4e", 0.4525, 0.5453, 0.6997], ["C", "4e", 0.1512, 0.5932, 0.4413], ["C", "4e", 0.2675, 0.0424, 0.0439], ["C", "4e", 0.3725, 0.6541, 0.6254], ["O", "4e", 0.0868, 0.0472, 0.833], ["O", "4e", 0.1214, 0.6624, 0.9678]], "relaxed_in": "r²SCAN+rVV10", "starting_structure": "a measured one from the Crystallography Open Database"}, "ground_state": {"method": "r²SCAN+rVV10", "program": "dft", "energy_above_hull_meV_per_atom": 58, "magnetic_order": "none"}, "notes_on_the_results": {"notes": ["The holes are so heavy that they may hop rather than move in bands, which the calculation assumes.", "The bands have a gap of 5.70 eV, against a gap of 5.70 eV without spin–orbit coupling.", "Within 0.3 eV of their top, the valence bands have maxima at the zone-boundary point k = (0.5, 0, 0) (one valley), at the zone-boundary point k = (0, 0, 0.5) (one valley, 0.04 eV lower), at the zone-boundary point k = (0.5, 0.5, −0.5) (one valley, shared by 2 bands, 0.07 eV lower), at Γ (one valley, 0.08 eV lower) and further off at other points. Here k is in the reciprocal axes of the conventional cell. Valleys with a barrier of under 15 meV between them count as one. Where two bands cross, the interpolation can make the crossing look like a valley.", "The sums count the calculated bands' states within 1.2 eV of the band edges, with BoltzTraP2's limit on the Fermi function's argument (fd._FD_XMAX) set to 60. For the second set, our script finds the mean squared velocity at each energy in bins of 0.005 meV, on up to eight randomly shifted k-meshes.", "BoltzTraP2 interpolated the bands from 485 k-points that symmetry leaves distinct, and misses further points near the edges by about 1 meV. The crystal's lattice planes lie up to 9.4 Å apart, so each k-point near a band edge was put on a line of 16 across the zone, at right angles to those planes. As a check, the sums were repeated with lines of half as many, and with a Fourier series that is smoother from one line to the next, each time with other random shifts. That changes the given tables of Seebeck coefficients and conductivities by 1% or less, with a coefficient's size taken as at least 86 μV/K and at most 500.", "The highest power factor is sought among the dopings of 10¹⁷ to 10²¹ per cm³ that give the coefficient the carriers' own sign, and leave the Fermi level within 0.5 eV of the gap. At 300, 600 and 900 K it is still rising at one of those limits.", "The remaining notes are on the crystal's structure and ground state.", "Its volume ends 5% smaller than in the measured structure from which it began. The calculation leaves out thermal and zero-point expansion."]}, "run_times": {"this_property": ["r²SCAN single point (44 atoms, 24 k-points): 13 s on 4 vCPUs (AMD EPYC).", "r²SCAN single point (44 atoms, 96 k-points): 13 s on 16 vCPUs (AMD EPYC).", "r²SCAN single point with band energies, 2 runs (44 atoms, 24 k-points): 8 s (bands at 17 k-points) and 11 s (bands at 68 k-points) on 16 vCPUs (AMD EPYC).", "r²SCAN+SOC single point with band energies, 2 runs (44 atoms, 24 k-points): 21 s (bands at 67 k-points) and 1.8 min (bands at 35 k-points) on 16 vCPUs.", "r²SCAN+SOC single point with band energies, 2 runs (44 atoms, 24 k-points): 93 s (bands at 207 k-points) and 2.0 min (bands at 206 k-points) on 16 vCPUs (Intel Xeon).", "BoltzTraP2, band interpolation and Boltzmann transport, 3 runs (44 atoms, 15 bands): from 22 s (249 irreducible k-points) to 26 s (485 irreducible k-points) on 4 vCPUs (AMD EPYC), summing to 74 s.", "BoltzTraP2, band interpolation and search for valleys (44 atoms, 15 bands, 78 irreducible k-points): 2 s on 4 vCPUs (Intel Xeon).", "Together these used 1.7 vCPU-hours."]}}